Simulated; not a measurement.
{"formula": "C32H26N2", "space_group": "P-1", "property": "effective masses", "method": {"name": "r²SCAN+rVV10 without spin–orbit coupling or phonons, as the bare bands' conductivity masses, averaged over each edge's carriers at 300 K", "program": "The DFT code and BoltzTraP2 26.3.1"}, "notes": ["A carrier's mass is the harmonic mean over directions.", "The distance to the next band is the least at one k-point, among the states within 0.1 eV of the edge.", "A density-of-states mass gives the effective density of states at 300 K, and can lie under the conductivity mass where a band isn't parabolic.", "Values are capped at 50 mₑ. A heavier mass is only rough, and the interpolation's noise can make it far too light.", "Coordinates of k are in the reciprocal axes of the conventional cell.", "The remaining notes are on the crystal's structure and ground state.", "In a crystal of molecules, the gap in r²SCAN+rVV10 was typically 35 to 45% narrower than by G₀W₀ in our tests."], "caution": "Some of these results are doubtful; see the notes after them.", "structure": {"cell": {"a": 8.274, "b": 9.036, "c": 8.945, "alpha": 78.37, "beta": 65.99, "gamma": 66.69}, "sites": [["C", "2i", 0.0185, 0.3931, 0.3497], ["C", "2i", 0.0429, 0.9577, 0.8437], ["C", "2i", 0.0718, 0.2322, 0.406], ["C", "2i", 0.1094, 0.9041, 0.0914], ["C", "2i", 0.1324, 0.4418, 0.2007], ["C", "2i", 0.1527, 0.8615, 0.9348], ["C", "2i", 0.2376, 0.1196, 0.3115], ["C", "2i", 0.2994, 0.3291, 0.1053], ["C", "2i", 0.3245, 0.2427, 0.7948], ["C", "2i", 0.3412, 0.1952, 0.6492], ["C", "2i", 0.3504, 0.1677, 0.1611], ["C", "2i", 0.406, 0.702, 0.5002], ["C", "2i", 0.4207, 0.3796, 0.9449], ["C", "2i", 0.4216, 0.6546, 0.3557], ["C", "2i", 0.4421, 0.3202, 0.7941], ["C", "2i", 0.4747, 0.2235, 0.5013], ["H", "2i", -0.0168, 0.1947, 0.523], ["H", "2i", 0.0755, 0.9246, 0.722], ["H", "2i", 0.1112, 0.5181, 0.5781], ["H", "2i", 0.0917, 0.5673, 0.1573], ["H", "2i", 0.195, 0.8294, 0.1626], ["H", "2i", 0.2182, 0.2214, 0.909], ["H", "2i", 0.2719, 0.7538, 0.8845], ["H", "2i", 0.2486, 0.1367, 0.6514], ["H", "2i", 0.2802, -0.0059, 0.3543], ["H", "2i", 0.3025, 0.6782, 0.615], ["H", "2i", 0.3325, 0.5934, 0.3555], ["H", "2i", 0.4809, 0.0802, 0.0883], ["H", "2i", 0.4851, 0.188, 0.388], ["N", "2i", 0.49, 0.524, 0.0725]], "relaxed_in": "r²SCAN+rVV10", "starting_structure": "a measured one from the Crystallography Open Database"}, "values": {"electron_mass_mₑ": 7.4, "electron_masses_by_direction_mₑ": {"at 8° from c": 4.1, "at 19° from b": 8.2, "at 15° from the normal to the bc plane": 25}, "electron_density_of_states_mass_mₑ": 5.3, "effective_density_of_conduction_states_at_300_K_per_cm3": 3.1e+20, "conduction_bottom_at": "zone-boundary point k = (0, 0.5, 0)", "distance_to_the_next_conduction_band_eV": 0.97, "hole_mass_mₑ": "over 50", "hole_masses_by_direction_mₑ": {"at 10° from c": "over 50", "at 21° from [11−1]": "over 50", "at 4° from [1−10]": "over 50"}, "hole_density_of_states_mass_mₑ": 17, "effective_density_of_valence_states_at_300_K_per_cm3": 1.8e+21, "valence_top_at": "zone-boundary point k = (0, 0, 0.5)", "distance_to_the_next_valence_band_eV": 0.13}, "ground_state": {"method": "r²SCAN+rVV10", "program": "dft", "energy_above_hull_meV_per_atom": 190, "magnetic_order": "none"}, "notes_on_the_results": {"notes": ["Holes, whose edge lies at the zone-boundary point k = (0, 0, 0.5): 59 mₑ at 10° from c, 150 at 21° from [11−1] and 390 at 4° from [1−10], with a harmonic mean of 110. Their density-of-states mass, with all bands and valleys, is 17.0 mₑ. At the edge's own wavevector, the next band lies 0.20 eV lower. Among the states within 0.1 eV of the edge, that vertical distance falls to about 0.13 eV.", "HSE06 puts the valence top at zone-boundary point k = (0.5, 0.5, 0), so the holes' masses may differ from these.", "The remaining notes are on the crystal's structure and ground state.", "Its volume ends 7% smaller than in the measured structure from which it began. The calculation leaves out thermal and zero-point expansion."], "on_the_method": {"known_error": "We have no test on crystals of molecules or on bands as narrow as its electrons' and holes', whose masses depend strongly on the functional, and whose real carriers often hop as small polarons."}}, "run_times": {"this_property": ["r²SCAN+rVV10 single point with band energies, 4 runs (60 atoms, 3×3×3 k-mesh): from 15 s (bands at 61 k-points) to 40 s (bands at 281 k-points) on 16 vCPUs (AMD EPYC), summing to 2.1 min.", "BoltzTraP2, band interpolation and Boltzmann transport (60 atoms, 3 bands, 302 irreducible k-points): 3 s on 4 vCPUs (AMD EPYC).", "Together these used 34 vCPU-minutes."]}}